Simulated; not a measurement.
{"formula": "SrCaIrAl", "space_group": "R3m", "property": "Bader charges", "method": {"name": "r²SCAN+rVV10, with Bader's analysis of the density", "program": "our DFT code", "known_error": "In our tests on over 100 crystals, our DFT code's and VASP's mean charges of an element differed by 0.01 e in the median, and by about 0.3 e at most, in perchlorates, where our DFT code's match a calculation with all the electrons."}, "notes": ["A Bader charge is not an oxidation state: in a salt it's usually smaller, and in an alloy it also counts how the atoms share the space.", "Our own script averages the atoms' charges, and gives any maximum of the density on a bond between two like atoms of a non-metal or metalloid to those atoms.", "Electrons between the atoms, as in an electride, count as an atom's unless the density has a maximum there.", "The values leave out spin–orbit coupling."], "values": {"mean_charges_e": {"Sr": 1.11, "Ca": 0.94, "Ir": -3.46, "Al": 1.42}, "mean_basin_volumes_Å3": {"Sr": 29.8, "Ca": 30.3, "Ir": 48.4, "Al": 12.8}}, "structure": {"cell": {"a": 4.232, "c": 23.474}, "sites": [["Sr", "3a", 0, 0, 0], ["Ca", "3a", 0, 0, 0.1754], ["Ir", "3a", 0, 0, 0.4259], ["Al", "3a", 0, 0, 0.7601]], "relaxed_in": "r²SCAN+rVV10", "starting_structure": "a calculated one from the Alexandria database"}, "ground_state": {"method": "r²SCAN+rVV10", "program": "our DFT code", "energy_above_hull_meV_per_atom": 69, "magnetic_order": "none"}, "run_times": {"this_property": ["Our DFT code, r²SCAN+rVV10 single point with Bader charges (4 atoms, 2,048 k-points): 65 s on 4 vCPUs (Intel Xeon)."]}}